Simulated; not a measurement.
{"material": "amorphous SiO₂/largely crystalline HfO₂ with an oxide layer of 75% Sr and 25% Ba", "family": "dipole layers between amorphous silica and largely crystalline hafnia", "design": {"dopant": "Ba", "codopant": "Sr", "share": 75}, "added_cations_1e14_per_cm2": {"Ba": 1.81, "Sr": 5.44}, "method": "Learned potentials made this structure. NEP89 quenched the two films, and PET-MAD relaxed them, and then, with every mass set to 25 u, melted the middle of the stack at 5000 K, held it at 3200 K for 4.5 ps, cooled it to 1400 K in 9 ps and then to 100 K, and relaxed it. r²SCAN at 500 eV (PAW, Γ point, dipole correction) then relaxed it for up to 12 steps, towards 0.12 eV/Å. Atoms tagged 0 stayed where the potentials put them, and those tagged 2 moved as one body. The undoped stacks' and crystalline oxides' values were calculated beforehand in the DFT code, with the same PAW files. A threshold shift is the vacuum step of a blank, which is the same stack with a layer of HfO₂, less this stack's.", "check_against_measurements": "This method missed its check: for six elements, differences between mean shifts were 0.32 V off, where 0.25 was allowed and predicting no change gives 0.44. That supports a large change's direction, and not its size. The other quantities are unchecked. No measured shift was compared for Ba. Measured with Sr alone, in other stacks: the most negative of five caps of unknown dose (Kirsch et al., Applied Physics Letters, 2008), whose shifts were 0.25 to 0.6 V in size (Sivasubramani et al., VLSI Symposium 2007).", "limits": "There is no silicon channel, gate metal or fixed charge, and the layer was put at the interface by hand. The potentials have no explicit long-range electrostatics. PET-MAD's energies favour large dipoles more than r²SCAN's do, so it probably exaggerates differences between layers. The slab's free faces can set its gap. The melt's height is fixed by an assumed volume for each oxide, which the added thickness mostly repeats.", "note": "This is one small glass. Its step scatters from glass to glass by 0.6 to 1.2 V, depending on the layer, so only the mean of many is a prediction. A state's shares are as the DFT code divides it among the atoms, and another division would give other shares.", "zero_of_the_shifts": "The blank only adds HfO₂ to HfO₂, which should shift nothing, yet its vacuum step lies 0.26 ± 0.05 V from that of the stack with no layer, for an unknown cause. So the zero of these shifts is unsure by about that much, and those from the blank were mostly more negative than the measured ones.", "threshold_shift_of_all_cells_V": {"mean": -1.08, "standard_error": 0.088, "cells": 127, "mean_from_the_stack_with_no_layer": -0.823}, "r2SCAN": {"vacuum_step_hafnia_less_silica_eV": 0.847, "slab_gap_eV": 3.053, "highest_filled_state_shares": {"O": 0.95, "Si": 0.0, "Hf": 0.04, "Sr": 0.0, "Ba": 0.0}, "lowest_empty_state_shares": {"O": 0.6, "Si": 0.17, "Hf": 0.0, "Sr": 0.21, "Ba": 0.01}, "threshold_shift_V": -2.85, "largest_force_left_eV_per_angstrom": 0.091, "dopants": {"Ba": {"effective_coordination_number": 3.85, "oxygen_bond_angstrom": 2.561, "share_of_its_oxygens_on_Si": 0.78, "share_of_its_oxygens_on_Hf": 0.33}, "Sr": {"effective_coordination_number": 4.75, "oxygen_bond_angstrom": 2.465, "share_of_its_oxygens_on_Si": 0.48, "share_of_its_oxygens_on_Hf": 0.57}}, "Si_O_Si_bridges": 43, "oxygens_on_one_Si": 10, "O_O_bonds": 0}, "structure_from_the_learned_potentials": {"cell_angstrom": [10.5, 10.5, 30.0], "elements": "O O Si O Si Si Si O O O O Si O O O O O O O Si O Si O Si O Si Si O O Si O Si O O O O O Si O O Si O Si Si O O Si O O O O Si Si O O O Si O Si O O O O O O O O Si O Si Si O Hf O O Hf O Hf O O Hf O Hf O O O O O Hf Hf O O Hf O O O O Hf O O Hf O O O O O O O Hf Hf O O O O Hf O Hf O Hf Hf O O Hf Hf Hf O O Hf O O Hf O Hf O O O O Hf O Hf O O O O Sr O O O Sr O O Ba O Sr O Ba Sr Sr Sr O", "tags": "0111000110110110100101010110110110111100010001011111101100011000100111012211111112222121122112112121121111221221212222211222112122222111221121211111111111111111", "positions_angstrom": [[1.367, 3.552, 9.247], [0.526, 5.174, 11.405], [6.728, 5.093, 9.779], [3.159, 3.777, 14.185], [2.68, 0.043, 7.452], [1.785, 3.06, 7.751], [7.221, 2.867, 6.136], [5.253, 0.009, 13.772], [8.889, 9.867, 11.213], [1.906, 1.447, 7.684], [6.668, 8.546, 11.415], [5.43, 7.535, 11.371], [5.672, 4.278, 8.839], [10.015, 9.071, 14.006], [5.043, 7.12, 12.872], [3.459, 10.0, 8.798], [2.023, 1.632, 13.23], [0.466, 3.497, 6.826], [2.461, 7.602, 8.778], [0.572, 1.33, 12.498], [6.526, 1.433, 5.735], [0.463, 8.005, 14.637], [8.234, 2.994, 7.488], [7.33, 9.885, 10.792], [9.153, 5.465, 6.758], [5.817, 6.457, 14.195], [8.564, 2.402, 13.978], [6.089, 9.77, 6.969], [6.468, 0.617, 11.379], [5.787, 1.133, 12.792], [8.081, 5.749, 9.076], [10.404, 9.303, 11.047], [0.344, 2.491, 11.379], [5.876, 3.805, 6.349], [0.002, 7.778, 16.25], [0.073, 7.755, 11.504], [5.824, 6.226, 10.528], [1.191, 3.761, 10.844], [10.291, 7.312, 8.071], [7.688, 7.738, 7.546], [4.943, 3.433, 7.659], [9.775, 1.41, 13.467], [8.811, 6.591, 7.879], [9.366, 3.856, 6.606], [3.839, 0.305, 6.304], [3.987, 8.192, 10.905], [5.399, 0.698, 6.701], [2.638, 3.722, 11.616], [8.61, 6.132, 12.19], [6.488, 5.092, 13.503], [1.259, 9.948, 17.079], [10.199, 6.362, 12.206], [7.713, 4.797, 12.486], [5.242, 8.067, 8.759], [7.249, 4.195, 11.046], [8.604, 2.547, 15.544], [3.756, 8.474, 9.33], [8.5, 3.417, 5.216], [6.584, 8.789, 8.136], [4.59, 2.205, 12.488], [0.273, 6.481, 13.768], [1.533, 9.385, 7.155], [3.312, 3.668, 7.449], [7.314, 9.8, 9.185], [7.093, 1.838, 13.528], [0.505, 9.265, 9.548], [5.182, 1.82, 7.891], [10.375, 9.115, 17.275], [8.787, 3.824, 13.213], [3.15, 2.828, 12.917], [1.046, 8.33, 8.334], [0.804, 10.377, 11.85], [8.458, 9.546, 23.249], [4.96, 0.482, 24.777], [8.167, 5.208, 17.46], [1.521, 10.464, 19.363], [1.494, 1.439, 20.809], [4.969, 5.168, 19.53], [8.385, 1.42, 20.767], [4.946, 1.366, 20.65], [10.198, 2.521, 20.608], [10.206, 5.414, 22.968], [1.454, 4.295, 23.253], [3.208, 0.158, 22.965], [3.207, 5.406, 22.959], [8.519, 9.275, 20.968], [10.208, 0.163, 22.957], [8.572, 3.954, 21.158], [1.457, 5.193, 19.387], [6.708, 6.882, 24.35], [1.456, 0.48, 24.778], [4.904, 3.895, 21.16], [4.898, 10.297, 19.016], [1.454, 2.922, 24.728], [3.214, 3.835, 19.118], [8.887, 9.753, 17.198], [4.953, 2.924, 24.732], [8.488, 5.206, 19.5], [3.206, 2.88, 22.771], [10.206, 6.297, 19.187], [6.644, 2.43, 20.721], [8.455, 5.734, 24.784], [1.399, 9.275, 21.085], [1.485, 6.694, 20.903], [5.223, 5.003, 17.53], [3.282, 6.384, 19.177], [10.207, 8.137, 22.771], [6.707, 8.135, 22.767], [6.694, 7.837, 20.706], [10.208, 6.884, 24.356], [4.957, 5.732, 24.773], [6.701, 6.335, 19.349], [10.208, 2.887, 22.77], [8.491, 6.741, 20.975], [3.208, 6.879, 24.346], [3.207, 8.131, 22.762], [10.209, 1.63, 24.351], [6.709, 0.163, 22.96], [6.708, 1.628, 24.355], [3.229, 2.501, 20.603], [10.183, 0.921, 19.125], [8.459, 0.48, 24.777], [1.457, 9.545, 23.249], [3.208, 1.629, 24.356], [10.246, 7.751, 20.674], [4.955, 6.695, 21.026], [8.457, 8.176, 24.723], [3.249, 7.791, 20.713], [4.957, 8.174, 24.721], [8.459, 2.922, 24.725], [4.957, 4.291, 23.252], [6.708, 5.41, 22.961], [8.458, 4.297, 23.255], [1.679, 5.38, 17.303], [6.713, 1.096, 18.764], [2.079, 8.134, 14.66], [1.46, 8.174, 24.722], [4.959, 9.545, 23.249], [4.964, 9.241, 21.001], [8.347, 10.453, 19.266], [1.46, 5.733, 24.779], [1.443, 3.96, 21.09], [6.702, 2.884, 22.774], [10.228, 3.79, 19.059], [6.559, 7.114, 17.164], [4.551, 6.223, 15.16], [10.491, 8.819, 18.898], [3.123, 9.037, 19.131], [3.394, 4.031, 16.628], [6.714, 9.013, 19.03], [4.712, 9.688, 17.077], [10.066, 4.83, 16.137], [3.18, 1.09, 18.873], [6.89, 3.172, 17.14], [6.744, 3.81, 19.355], [7.748, 9.782, 14.838], [2.87, 7.591, 17.124], [3.284, 10.267, 15.219], [2.853, 6.121, 13.379], [6.968, 7.368, 14.793]]}, "structure_after_r2SCAN": {"cell_angstrom": [10.5, 10.5, 30.0], "elements": "O O Si O Si Si Si O O O O Si O O O O O O O Si O Si O Si O Si Si O O Si O Si O O O O O Si O O Si O Si Si O O Si O O O O Si Si O O O Si O Si O O O O O O O O Si O Si Si O Hf O O Hf O Hf O O Hf O Hf O O O O O Hf Hf O O Hf O O O O Hf O O Hf O O O O O O O Hf Hf O O O O Hf O Hf O Hf Hf O O Hf Hf Hf O O Hf O O Hf O Hf O O O O Hf O Hf O O O O Sr O O O Sr O O Ba O Sr O Ba Sr Sr Sr O", "tags": "0111000110110110100101010110110110111100010001011111101100011000100111012211111112222121122112112121121111221221212222211222112122222111221121211111111111111111", "positions_angstrom": [[1.367, 3.552, 9.247], [0.663, 4.968, 11.378], [6.748, 5.056, 9.787], [3.328, 3.462, 14.258], [2.68, 0.043, 7.452], [1.785, 3.06, 7.751], [7.221, 2.867, 6.136], [5.461, -0.255, 13.896], [8.97, 9.639, 11.222], [1.906, 1.447, 7.684], [6.736, 8.395, 11.321], [5.452, 7.457, 11.389], [5.672, 4.278, 8.839], [10.35, 8.764, 14.137], [5.177, 7.064, 12.922], [3.459, 10.0, 8.798], [2.064, 1.438, 13.238], [0.466, 3.497, 6.826], [2.461, 7.602, 8.778], [0.68, 1.096, 12.446], [6.526, 1.433, 5.735], [0.759, 7.607, 14.667], [8.234, 2.994, 7.488], [7.42, 9.756, 10.804], [9.153, 5.465, 6.758], [6.056, 6.323, 14.162], [8.701, 2.156, 13.908], [6.089, 9.77, 6.969], [6.621, 0.467, 11.485], [5.917, 0.898, 12.915], [8.081, 5.749, 9.076], [10.491, 9.114, 11.069], [0.5, 2.24, 11.292], [5.876, 3.805, 6.349], [0.317, 7.174, 16.23], [0.203, 7.554, 11.435], [5.794, 6.128, 10.548], [1.317, 3.563, 10.866], [10.291, 7.312, 8.071], [7.688, 7.738, 7.546], [4.943, 3.433, 7.659], [9.792, 1.119, 13.264], [8.811, 6.591, 7.879], [9.366, 3.856, 6.606], [3.839, 0.305, 6.304], [4.028, 8.152, 10.902], [5.399, 0.698, 6.701], [2.757, 3.484, 11.659], [8.787, 5.939, 12.163], [6.602, 4.96, 13.368], [1.682, 9.235, 17.143], [10.378, 6.162, 12.178], [7.858, 4.624, 12.418], [5.242, 8.067, 8.759], [7.346, 4.099, 10.959], [8.981, 2.216, 15.449], [3.756, 8.474, 9.33], [8.5, 3.417, 5.216], [6.584, 8.789, 8.136], [4.672, 1.891, 12.539], [0.509, 6.186, 13.696], [1.533, 9.385, 7.155], [3.312, 3.668, 7.449], [7.314, 9.8, 9.185], [7.162, 1.675, 13.667], [0.505, 9.265, 9.548], [5.182, 1.82, 7.891], [10.766, 8.457, 17.32], [8.869, 3.576, 13.121], [3.253, 2.55, 12.965], [1.046, 8.33, 8.334], [0.946, 10.124, 11.868], [8.91, 8.623, 23.265], [5.412, -0.442, 24.792], [8.568, 4.468, 17.453], [1.984, 9.641, 19.41], [1.965, 0.57, 20.855], [5.396, 4.337, 19.53], [8.825, 0.56, 20.822], [5.4, 0.504, 20.674], [10.65, 1.677, 20.637], [10.657, 4.491, 22.984], [1.905, 3.372, 23.269], [3.66, -0.765, 22.98], [3.658, 4.482, 22.974], [8.977, 8.392, 21.0], [10.66, -0.76, 22.972], [8.988, 3.077, 21.144], [1.876, 4.349, 19.426], [7.159, 5.958, 24.366], [1.907, -0.443, 24.793], [5.36, 3.029, 21.15], [5.376, 9.477, 19.09], [1.905, 1.999, 24.743], [3.641, 3.007, 19.154], [9.309, 9.152, 17.227], [5.404, 2.0, 24.747], [8.92, 4.378, 19.502], [3.657, 1.956, 22.787], [10.645, 5.492, 19.149], [7.099, 1.608, 20.713], [8.906, 4.81, 24.799], [1.848, 8.382, 21.081], [1.91, 5.82, 20.909], [5.55, 4.203, 17.457], [3.711, 5.558, 19.186], [10.658, 7.214, 22.786], [7.158, 7.212, 22.782], [7.133, 6.975, 20.718], [10.659, 5.961, 24.371], [5.409, 4.809, 24.788], [7.109, 5.53, 19.313], [10.66, 1.964, 22.785], [8.926, 5.86, 20.962], [3.659, 5.955, 24.362], [3.659, 7.208, 22.778], [10.66, 0.707, 24.367], [7.16, -0.761, 22.975], [7.16, 0.705, 24.37], [3.682, 1.65, 20.635], [10.645, 0.12, 19.186], [8.91, -0.443, 24.793], [1.908, 8.622, 23.264], [3.659, 0.705, 24.371], [10.676, 6.903, 20.68], [5.39, 5.818, 21.03], [8.908, 7.252, 24.739], [3.681, 6.938, 20.722], [5.408, 7.25, 24.736], [8.911, 1.999, 24.741], [5.408, 3.367, 23.268], [7.16, 4.487, 22.977], [8.909, 3.374, 23.271], [2.118, 4.555, 17.322], [7.172, 0.304, 18.806], [2.373, 7.662, 14.689], [1.911, 7.251, 24.737], [5.41, 8.621, 23.264], [5.409, 8.36, 21.008], [8.798, 9.64, 19.344], [1.911, 4.81, 24.794], [1.883, 3.081, 21.097], [7.154, 1.96, 22.79], [10.66, 2.979, 19.09], [6.947, 6.383, 17.144], [4.884, 6.012, 15.202], [10.856, 8.046, 18.905], [3.582, 8.213, 19.134], [3.701, 3.034, 16.742], [7.182, 8.206, 19.067], [5.252, 8.926, 17.121], [10.492, 4.352, 16.134], [3.633, 0.278, 18.872], [7.275, 2.488, 17.118], [7.17, 3.017, 19.339], [8.072, 9.491, 14.988], [3.3, 6.739, 17.149], [3.717, 9.57, 15.478], [3.125, 5.729, 13.472], [7.289, 7.114, 14.757]]}, "run_times": ["melt and quench of 2 cells with the learned potential PET-MAD, 64 runs (160 atoms): 2,636 to 7,212 s each on 4 vCPUs (AMD EPYC, Intel Xeon).", "r²SCAN relaxation, 127 runs (160 atoms): 93 to 1,221 s each on 16 vCPUs (AMD EPYC, Intel Xeon).", "HSE06 single point, 4 runs (160 atoms): 686 to 1,504 s each on 16 vCPUs (AMD EPYC, Intel Xeon)."]}